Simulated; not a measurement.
{"formula": "MnPd6Au3", "space_group": "Pbam", "property": "Bader charges", "method": {"name": "r²SCAN, with Bader's analysis of the density", "program": "our DFT code", "known_error": "In our tests on over 100 crystals, our DFT code's and VASP's mean charges of an element differed by 0.01 e in the median, and by about 0.3 e at most, in perchlorates, where our DFT code's match a calculation with all the electrons."}, "notes": ["Sites are numbered by element in the order of the structure's list, and are given only where an element's atoms differ by 0.05 e or more.", "A Bader charge is not an oxidation state: in a salt it's usually smaller, and in an alloy it also counts how the atoms share the space.", "Our own script averages the atoms' charges, and gives any maximum of the density on a bond between two like atoms of a non-metal or metalloid to those atoms.", "Electrons between the atoms, as in an electride, count as an atom's unless the density has a maximum there.", "The values leave out spin–orbit coupling.", "The remaining notes are on the crystal's structure and ground state.", "r²SCAN can give a metal moments that are too large, or that the real one lacks, and can choose the wrong order."], "structure": {"cell": {"a": 4.802, "b": 22.787, "c": 2.873}, "sites": [["Mn", "2a", 0, 0, 0], ["Pd", "4g", 0.1571, 0.4024, 0], ["Pd", "4g", 0.1888, 0.6975, 0], ["Pd", "4h", 0.1509, 0.0956, 0.5], ["Au", "2d", 0, 0.5, 0.5], ["Au", "4h", 0.1885, 0.8018, 0.5]], "relaxed_in": "r²SCAN", "starting_structure": "a calculated one from the Alexandria database"}, "values": {"mean_charges_e": {"Mn": 0.96, "Pd": -0.06, "Au": -0.21}, "charges_of_unlike_sites_e": {"Pd1": -0.04, "Pd2": 0.05, "Pd3": -0.18, "Au1": -0.39, "Au2": -0.11}, "mean_basin_volumes_Å3": {"Mn": 10.9, "Pd": 15.6, "Au": 17.6}}, "ground_state": {"method": "r²SCAN", "program": "our DFT code", "energy_above_hull_meV_per_atom": 46, "magnetic_order": "antiferromagnetic"}, "run_times": {"this_property": ["Our DFT code, r²SCAN single point with Bader charges (40 atoms, 160 k-points, spin-polarised): 14 min on 16 vCPUs (Intel Xeon)."]}}